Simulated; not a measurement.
{"formula": "Au6GeBi2", "space_group": "P-3m1", "property": "relaxed structure and formation energy", "method": {"name": "r²SCAN", "program": "dft", "known_error": "On compounds other than oxides and halides in our tests, it missed measured formation enthalpies by 0.06 eV per atom and volumes by 1.6% on average. Its competing phases and elements may have used any of our builds. Put on one zero, their energies agreed within 0.13 meV per atom in nine of ten, but about one magnetic run in fifty ended in another state."}, "notes": ["A learned potential took the relaxation's first steps, and DFT finished it. No distortion of lower symmetry was looked for, except any that an order of spins or orbitals brings, so the crystal may be unstable against one.", "The hull is built from a list of measured and predicted phases of these elements, in the same method. Most of those were relaxed by a learned potential and then loosely by DFT, which in a few left the potential's cell as it was.", "In our tests the cohesive energies of 22 transition metals missed by 0.4 eV per atom on average, and a compound carries its elements' errors in proportion.", "The states at the Fermi level are averaged over about 0.1 eV.", "The formation energy is relative to fcc Au, diamond Ge and rhombohedral Bi.", "Our list of phases has no other structure of this formula, so none was compared."], "values": {"formation_energy_eV_per_atom": 0.096, "energy_above_hull_meV_per_atom": 102, "cohesive_energy_eV_per_atom": 3.12, "band_gap_eV": 0.0, "states_at_fermi_level_per_eV_per_atom": 0.34, "unenhanced_sommerfeld_coefficient_mJ_per_K2_per_mol_of_atoms": 0.8, "density_g_per_cm3": 14.87, "volume_Å3_per_atom": 20.75, "magnetic_order": "none", "formation_energy_with_spin_orbit_eV_per_atom": 0.135, "band_gap_with_spin_orbit_eV": 0.0, "states_at_fermi_level_with_spin_orbit_per_eV_per_atom": 0.4, "dimensions_of_bonding": 3, "is_polar": false, "nearest_neighbours_Å": {"Au–Ge": 2.61, "Au–Bi": 3.16}, "neighbours": {"Au": "1 Ge at 2.61 Å, 4 Au (2 at 2.84 and 2 at 2.87 Å) and 4 Bi (2 at 3.16, 1 at 3.25 and 1 at 3.35 Å) [2 more Au at 3.29 Å]", "Ge": "6 Au at 2.61 Å [octahedron, angles 78 to 102°]", "Bi": "12 Au (6 at 3.16, 3 at 3.25 and 3 at 3.35 Å)"}, "shortest_distances_of_other_pairs_Å": {"Ge–Bi": 3.69}, "lowest_mixture_of_other_formulas": [{"formula": "AuBi", "space_group": "P6_3/mmc", "share_of_atoms": 0.444, "formation_energy_eV_per_atom": -0.012, "structure_is_from": "Alexandria"}, {"formula": "Au", "share_of_atoms": 0.444}, {"formula": "Ge", "share_of_atoms": 0.111}], "energy_above_that_mixture_meV_per_atom": 102}, "structure": {"cell": {"a": 6.136, "c": 5.727}, "sites": [["Au", "6i", 0.1788, 0.8212, 0.3118], ["Ge", "1a", 0, 0, 0], ["Bi", "2d", "1/3", "2/3", 0.8214]], "relaxed_in": "r²SCAN", "before_relaxation": {"source": "a calculated one from the Alexandria database", "space_group": "P-3m1", "cell": {"a": 6.164, "c": 5.84}, "sites": [["Au", "6i", 0.1783, 0.8217, 0.3134], ["Ge", "1a", 0, 0, 0], ["Bi", "2d", "1/3", "2/3", 0.8256]]}}, "notes_on_the_results": {"notes": ["The values with spin–orbit coupling rest on a further run, with no atom moved. All the others leave it out. In our tests on four compounds of Pb, formation energies lay 0.12 eV per atom below measured enthalpies on average without the coupling, and 0.03 below with it. The coupling's change in the states at the Fermi level is only rough, above all near a band's edge, since its tetrahedra aren't corrected for the bands' curvature.", "No lower state came from starting with parallel spins."]}, "run_times": {"relaxation_and_ground_state": ["The learned potential PET-MAD, first guess at the structure, which DFT may not use (9 atoms): 12 s on 4 vCPUs (AMD EPYC).", "r²SCAN single point, 5 runs (9 atoms): from 8 s (180 k-points, light settings) to 17 s (576 k-points) on 4 vCPUs (AMD EPYC), summing to 63 s.", "r²SCAN relaxation (9 atoms, 180 k-points, 8 steps): 24 s on 4 vCPUs (AMD EPYC).", "r²SCAN single point with band energies (9 atoms, 336 k-points, bands at 188 k-points): 11 s on 16 vCPUs (AMD EPYC).", "r²SCAN single point with density of states (9 atoms, 5×5×5 k-mesh, 10×10×10 k-mesh for the density of states): 33 s on 4 vCPUs (Intel Xeon).", "r²SCAN+SOC single point with density of states (9 atoms, 5×5×5 k-mesh, 10×10×10 k-mesh for the density of states): 25 s on 16 vCPUs (AMD EPYC).", "Together these used 18 vCPU-minutes."]}}